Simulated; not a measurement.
{"fragment": "SiH3Cl", "formula": "SiH3Cl", "covered_by": "PF3*, 7 in the cell, or 4.4 a nm²", "face": "PtSi(011)", "about": "Part of a network of reactions for the thermal atomic layer deposition of PtSi on itself. The slab was cut from the crystal at rev-vdW-DF2's lattice (a = 5.657, b = 3.626, c = 5.967 Å), and is 8.2 Å thick, with its lowest 50% of atoms held and Si outermost. In rev-vdW-DF2 it had the lowest surface energy of 37 endings of 9 low-index faces that aren't polar, each in its smallest cell, at chemical potentials midway between those of the film's equilibria with its two neighbouring solids. In rev-vdW-DF2's tests of this slab with Cl, CO and an adatom, a finer k-mesh than the energies' moved an energy of adsorption by up to 0.02 eV (1.4%), and more held layers by 0.11 eV (9.7%), where the percentages are of those energies' mean size.", "method": "Plane-wave PAW DFT in our DFT code. rev-vdW-DF2 made the structures and vibrations, from starts that learned potentials proposed, and r²SCAN+rVV10, optB88-vdW and RPBE are single points on those structures. optB88-vdW is close kin to rev-vdW-DF2, so their agreement shows little. RPBE has no dispersion, so it binds large fragments too weakly, to the slab and to each other. A star marks what is adsorbed. Energies are electronic, with no zero-point energy unless they say so. PET-MAD ran with D3 dispersion. The slab is Pt48Si48, with its lowest 48 atoms held, in a cell of 1.58 nm² by 27.5 Å, with a dipole correction. Its k-mesh is 2×2 shifted for structures and 2×2 shifted for energies, which are extrapolated from a Gaussian smearing of 0.2 eV. Each energy had a search for lower electronic states. rev-vdW-DF2's also tested for a magnet, and the other methods have spin only where it found one. In a bond or a structure the slab's atoms are marked (s) and the layer's (l), and z is from the slab's highest atom under the layer alone. Atoms count as bonded within 1.22 times the sum of their covalent radii plus 0.1 Å, and hollows of different stacking aren't told apart. Wavenumbers are with the slab held still, so by the reduced mass the stretch of a bond to one of its atoms is too low, by up to about half where that atom is much the lighter. The layer is held still too, so the stretch of a heavy atom's bond to one of its light atoms can be several times too low. The layer's copies are spectators, and whatever the equation names is added to them. Every structure has that same count, which stay whole on the slab but are arranged anew, and its energy is taken against the layer alone, as its own search arranged it, which needn't be the lowest way. What is added can squeeze the spectators into the rest of a small cell, which can cost more than on a wide face at this coverage. Only a metal atom that is added, bare or in a complex, may bond to spectators, and not if one of its ligands is their like. Any other bond to one counts as another species, and so as another step. Whether such a layer would form, or last at a process's temperature, isn't tested here.", "the_layer_alone_in_rev-vdW-DF2": {"copies_by_their_bonds": {"P to 1 Pt": 3, "P to 1 Si": 2, "P to 2 Si": 2}}, "known_errors": ["Against 9 binding energies of H, O and small molecules on Ru, Rh and Ir, derived from measurements, the mean absolute error was 0.33 eV (29% of the mean size) in rev-vdW-DF2, 0.49 (43%) in r²SCAN+rVV10, 0.33 (29%) in optB88-vdW and 0.29 (25%) in RPBE. In rev-vdW-DF2, all of them were too strong. RPBE's error is mostly that of NH₃ and two alkanes, which it binds too weakly or not at all. In rev-vdW-DF2, 7 differences between them of over 0.2 eV (0.61 on average) were 25% off, and 100% had the right sign. So rev-vdW-DF2 missed our pass mark (0.2 eV and 25%, with differences under 50% off and 85% right in sign). Trends between faces are barely tested. No measured case had a halogen, a precursor or a large ligand, or was on Mo or a compound.", "That check is of clean faces. Among spectators only two values were checked, water's binding among O on Ru and CO's barrier to burning among O on Rh (with 0.44 of a layer, against the measured 0.5), and the mean absolute error was 0.18 eV (20% of the mean size) in rev-vdW-DF2, 0.33 (37%) in r²SCAN+rVV10, 0.18 (21%) in optB88-vdW and 0.27 (30%) in RPBE. These are too few for a pass.", "A lower arrangement may exist. A fragment that is no step's reactant has seldom had such a start.", "Of 161 random states and tops on covered faces, a search twice as long from another seed found one lower by over 0.1 eV for 29 (18%), by 1.12 eV at most, and only a higher one for 25. It found one for 1 of the 2 that had none.", "In 14 random cases with no spin in the narrower cells, VASP's r²SCAN+rVV10 gave the saddles' heights over their two ends within 0.008 eV of this program's on average (1.0% of their mean size), and 0.04 eV at worst."], "search": "The learned potential PET-MAD relaxed 56 starts, and then 32 changes to the lowest. The starts brought the free molecule down onto the layer or into a hole in it, or took its poses from the clean face, so a lower form may lie behind a barrier. Some were set aside, as a spectator rose out of contact with the slab (8 starts); a spectator broke up (1 start). Another learned potential relaxed the lowest again. DFT relaxed 7 of the proposed structures. The given state is from one that was taken from the path of a step.", "reaction": "SiH3Cl(g) → SiH3Cl*", "its_energy_eV": {"covered": {"rev-vdW-DF2": -0.3, "r²SCAN+rVV10": -0.31, "optB88-vdW": -0.41, "RPBE": 0.18, "range": "0.59 eV, 197% of their mean size (0.11 eV without RPBE)", "signs": "differ, but only by RPBE's"}, "clean": {"rev-vdW-DF2": -0.32, "r²SCAN+rVV10": -0.35, "optB88-vdW": -0.4, "RPBE": 0.19}}, "rise_from_the_clean_face_eV": {"rev-vdW-DF2": 0.02, "r²SCAN+rVV10": 0.04, "optB88-vdW": -0.01, "RPBE": -0.01, "range": "0.05 eV, of values near zero (0.05 eV without RPBE)", "signs": "too near zero to tell"}, "in_rev-vdW-DF2": {"bonded": "no bond to the slab", "bonded_on_the_clean_face": "no bond to the slab", "bonds_to_the_slab_Å": "none, and the nearest contact is 2.65 Å", "own_bonds_Å": {"Si1–H2": 1.48, "Si1–H3": 1.49, "Si1–H4": 1.5, "Si1–Cl5": 2.06}, "bader_charge_e": 0.02, "bader_charges_e": {"Si1": 2.68, "H2": -0.63, "H3": -0.64, "H4": -0.65, "Cl5": -0.74}, "work_function_eV": {"the_layer_alone": 5.49, "with_it": 5.57}, "wavenumbers_cm-1": "5 35 41 62 70 159 525 640 648 892 906 918 2054 2195 2212", "to_the_nearest_spectators_Å": ["H3–F(l) 2.70", "H2–F(l) 2.86", "Cl5–F(l) 3.39"], "structure_Å": "Si1 0.00 0.00 3.52; H2 0.91 -1.17 3.49; H3 0.74 1.25 3.84; H4 -0.70 0.13 2.20; Cl5 -1.45 -0.30 4.96; F(l) 0.51 3.62 2.56; F(l) 3.29 -2.64 2.87; F(l) -3.20 -1.89 2.53"}, "run_times": ["a search for a fragment's layers with the learned potential PET-MAD (144 atoms): 4,446 s on 16 vCPUs (AMD EPYC).", "anneals by molecular dynamics, and relaxations with a learned potential, and not DFT (124 atoms): 162 s on one shared H100.", "relaxations with a learned potential, and not DFT, 2 runs (124 to 129 atoms): 2 s each on one shared H100.", "rev-vdW-DF2 relaxation of a slab in our DFT code, 12 runs (124 to 129 atoms): 165 to 1,597 s each on 16 vCPUs (AMD EPYC, Intel Xeon).", "rev-vdW-DF2 single point on a slab in our DFT code, with a search for lower electronic states, 6 runs (124 to 129 atoms): 66 to 574 s each on 16 vCPUs (AMD EPYC, Intel Xeon).", "a search for a fragment's poses with the learned potential PET-MAD (101 atoms): 316 s on 16 vCPUs (Intel Xeon).", "a search for a fragment's poses among spectators with the learned potential PET-MAD (129 atoms): 724 s on 16 vCPUs (AMD EPYC).", "r²SCAN+rVV10 single point on a slab in our DFT code, with a search for lower electronic states, 3 runs (124 to 129 atoms): 242 to 814 s each on 16 vCPUs (Intel Xeon).", "optB88-vdW single point on a slab in our DFT code, with a search for lower electronic states, 3 runs (124 to 129 atoms): 120 to 207 s each on 16 vCPUs (Intel Xeon).", "RPBE single point on a slab in our DFT code, with a search for lower electronic states, 3 runs (124 to 129 atoms): 39 to 101 s each on 16 vCPUs (AMD EPYC, Intel Xeon).", "rev-vdW-DF2 force constants of an adsorbate by finite differences in our DFT code (129 atoms): 950 s on 16 vCPUs (Intel Xeon)."]}